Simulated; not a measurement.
{"formula": "ZnS", "space_group": "P6_3mc", "property": "electronic permittivity and Born charges", "method": {"name": "HSE06 perturbation theory, with the ions held, on the structure from r²SCAN", "program": "dft", "known_error": "In our tests of HSE06 on 19 crystals without moments, the electronic permittivity was typically 2% from the measured one, and at worst 35% too low."}, "notes": ["The indices and the reflectance, at normal incidence, hold well below the gap and above the vibrations, and the polarisability is by Clausius and Mossotti's relation. A single permittivity is a mean over directions, and the single index and the reflectance follow from the mean electronic permittivity. The principal indices are listed lowest first, and the birefringence is their spread.", "Tensors have x along a and y in the plane of a and b, and a Born tensor is that of the atom at its site's listed position, with a row for each direction of the field. An element's sites are numbered in the structure's order.", "The structure's stability wasn't tested in HSE06.", "The remaining notes are on the crystal's structure and ground state.", "The gap in r²SCAN is typically 20 to 30% too narrow, by our tests."], "structure": {"cell": {"a": 3.809, "c": 12.466}, "sites": [["Zn", "2a", 0, 0, 0], ["Zn", "2b", "1/3", "2/3", 0.25], ["S", "2a", 0, 0, 0.1871], ["S", "2b", "1/3", "2/3", 0.4375]], "relaxed_in": "r²SCAN", "starting_structure": "a measured one from the Crystallography Open Database"}, "values": {"electronic_permittivity": 5.12, "refractive_index": 2.26, "principal_refractive_indices": [2.26, 2.26, 2.27], "birefringence": 0.01, "reflectance_below_the_gap": 0.15, "electronic_polarisability_Å3_per_formula_unit": 5.41, "electronic_permittivity_tensor": [[5.11, 0, 0], [0, 5.11, 0], [0, 0, 5.15]], "born_charges_e": [{"site": "Zn1", "mean": 2.0, "tensor": [[1.98, 0, 0], [0, 1.98, 0], [0, 0, 2.05]]}, {"site": "Zn2", "mean": 2.0, "tensor": [[1.99, 0, 0], [0, 1.99, 0], [0, 0, 2.01]]}, {"site": "S1", "mean": -2.0, "tensor": [[-1.98, 0, 0], [0, -1.98, 0], [0, 0, -2.03]]}, {"site": "S2", "mean": -2.0, "tensor": [[-1.99, 0, 0], [0, -1.99, 0], [0, 0, -2.03]]}]}, "measured": ["Measured on ZnS (phase not stated): electronic permittivity 5.13 (single crystal, square of refractive index extrapolated to long wavelength, prism refraction).", "Measured on ZnS (zincblende, F-43m): electronic permittivity 5.105 (polycrystal, CVD multispectral grade, high-frequency limit).", "Measured on ZnS (zincblende, F-43m): electronic permittivity 5.07.", "Measured on ZnS (phase not stated): refractive index 2.356 (298 K).", "Measured on ZnS (phase not stated): refractive index 2.26 (at 3000 nm).", "Measured on ZnS (cubic, F-43m): refractive index 2.35 (at 633 nm, bulk, mean index).", "Measured on ZnS (wurtzite, P63mc): size of the birefringence 0.02.", "Measured on ZnS (wurtzite, P63mc): size of the birefringence 0.004 (single crystal, at 1400 nm)."], "ground_state": {"method": "r²SCAN", "program": "dft", "energy_above_hull_meV_per_atom": 0, "magnetic_order": "none"}, "run_times": {"this_property": ["HSE06 single point (8 atoms, 50 k-points): 30 s on 16 vCPUs (Intel Xeon).", "HSE06 DFPT permittivity and Born charges with their ground state (8 atoms, 50 k-points): 1.8 min on 16 vCPUs (AMD EPYC).", "HSE06 DFPT permittivity and Born charges with their ground state (8 atoms, 192 k-points, 256-point k-mesh for the field's response in a reduced basis, 16-point k-mesh for the exact exchange in that response): 14 min on 32 vCPUs (Intel Xeon).", "Together these used 8.2 vCPU-hours."]}}